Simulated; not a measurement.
{"material": "amorphous As₃₄Te₆₆", "family": "selector and phase-change alloys", "design": {"base": "Te", "second": "As", "second_percent": 34, "third": null, "third_percent": 0, "fourth": null, "fourth_percent": 0}, "nominal_atomic_percent": {"As": 34.0, "Te": 66.0}, "method": "One cell of this glass, which learned potentials quenched from the melt and DFT then relaxed. One cell's values scatter about the glass's. The melts were cooled under a load, which was chosen to bring six trial glasses near their measured densities. So fast a quench leaves more disorder than a real glass has, and the composition may really crystallise or unmix. VASP then calculated the cells in r²SCAN+rVV10 at one k-point, without spin. A learned potential proposes how the ions follow a strain or a field, and directions in which it slides are pinned. That can leave one cell's modulus a fifth too high. The moduli are Voigt's averages, an upper bound. Neighbours are counted within 0.4 Å of the sum of their covalent radii but not across four-membered rings, and their means are over the atoms. The mean bond length averages each kind of bond's median. The formation energy is from the elements' crystals and molecules, with no correction. The electrons' responses are plain r²SCAN's. The spectrum is of independent electrons on a finer mesh, with the empty bands raised by HSE06's shift. Tauc's line is fitted where α is 100,000 to 400,000 per cm. The index is at 1550 nm, from that spectrum alone. The index leaves out the defects' absorption, below the Tauc gap or under 0.25 eV in r²SCAN. A nearly gapless cell's index can be a fifth from the others'.", "check_against_measurements": {"summary": "Against measurements on chalcogenide films and glasses, this method's mean error, and its root-mean-square error in a change, were: density 3% low and 4% (32 cases, and 1 with no value); Young's modulus 14% low and 20% (32 cases); index 7% high and 11% (18 cases); dielectric constant κ 4% high and 24% (8 cases, and 2 with no value); Tauc gap 22% low and 29% (27 cases). Over amorphous materials of all sorts, they were 1% high and 2% for 50 bond lengths, and 1% high and 13% for 53 coordination numbers. Between like materials the Tauc gap did no better than predicting no change. There were too few cases to judge dielectric constant κ. No formation energy or thermal conductivity was compared.", "properties": {"density": {"bar": "met", "least_change_taken_as_resolved": "10%"}, "Young's modulus": {"bar": "missed, with an error in a change of 20%, against a bar of 13% and 44% for predicting no change", "least_change_taken_as_resolved": "22%"}, "refractive index": {"bar": "missed, with an error in a change of 11%, against a bar of 3.5% and 22% for predicting no change", "least_change_taken_as_resolved": "13%"}, "mean bond length": {"bar": "missed, with an error in a change of 2.7% among films, against a bar of 2% and 22% for predicting no change", "least_change_taken_as_resolved": "4%"}, "mean coordination number": {"bar": "missed, with an error in a change of 13% (15% among films), against a bar of 10% and 69% for predicting no change", "least_change_taken_as_resolved": "17%"}}, "failed": {"Tauc gap, between like materials": "an error in a change of 29%, against a bar of 9% and 24% for predicting no change"}}, "atoms_in_the_cell": {"As": 34, "Te": 66}, "density_g_per_cm3": 5.374, "youngs_modulus_gpa": 16.244, "mean_coordination": 2.42, "mean_bond_length_angstrom": 2.686, "formation_energy_ev_per_atom": 0.128, "refractive_index": 4.624, "tauc_gap_ev": 0.63, "bulk_modulus_gpa": 15.261, "shear_modulus_gpa": 6.141, "electronic_dielectric_constant": 17.098, "hse06_gap_between_levels_at_gamma_ev": 0.772, "failures": [], "structure_from_the_learned_potential": {"cubic_cell_side_angstrom": 14.745, "positions_angstrom": {"As": [[0.46, 12.194, 14.643], [0.428, 6.407, 12.723], [11.526, 4.419, 7.819], [8.269, 3.341, 5.653], [9.964, 8.371, 6.653], [7.774, 1.612, 2.921], [5.819, 5.993, 14.449], [13.974, 2.628, 4.675], [9.379, 13.628, 8.543], [3.726, 13.456, 5.364], [9.012, 12.141, 10.497], [4.117, 9.912, 4.518], [10.758, 6.731, 1.457], [10.553, 3.01, 11.189], [12.06, 8.632, 2.367], [14.458, 6.101, 3.505], [0.099, 0.248, 7.861], [5.263, 14.2, 8.507], [11.212, 10.533, 6.728], [6.619, 14.287, 12.159], [8.423, 2.887, 13.87], [1.869, 13.635, 8.843], [10.546, 0.497, 6.012], [2.619, 11.588, 11.634], [7.474, 0.464, 8.214], [4.109, 12.097, 3.288], [9.013, 13.722, 12.386], [6.09, 2.245, 14.243], [9.271, 9.153, 8.934], [0.439, 3.449, 0.776], [1.015, 4.319, 4.607], [1.133, 7.688, 4.795], [5.598, 12.54, 6.693], [3.6, 1.674, 11.183]], "Te": [[12.186, 7.008, 7.141], [5.742, 12.469, 10.43], [8.745, 14.251, 4.359], [0.031, 11.357, 12.099], [3.143, 0.067, 0.557], [11.671, 12.131, 10.606], [9.671, 2.703, 1.434], [0.992, 11.529, 5.982], [10.633, 6.103, 4.009], [3.96, 8.684, 2.181], [6.79, 7.303, 6.465], [14.018, 9.391, 5.576], [9.33, 9.036, 12.398], [5.22, 4.905, 12.142], [1.23, 9.355, 2.024], [4.104, 5.717, 4.033], [11.159, 1.556, 9.099], [0.37, 0.058, 14.593], [5.415, 3.971, 1.367], [12.778, 13.82, 5.636], [2.044, 1.83, 6.97], [0.789, 0.654, 3.923], [7.94, 5.402, 3.964], [9.88, 10.114, 2.832], [12.14, 12.194, 3.406], [11.149, 14.261, 1.817], [2.808, 3.682, 12.753], [12.269, 13.273, 14.24], [13.734, 0.936, 10.2], [6.541, 10.914, 14.585], [10.787, 2.87, 4.886], [7.361, 1.551, 10.592], [3.17, 11.946, 14.237], [8.913, 7.017, 10.394], [8.907, 4.511, 8.0], [6.787, 0.145, 0.937], [8.337, 5.517, 13.759], [1.231, 11.971, 2.975], [12.096, 1.911, 12.977], [0.557, 11.383, 8.96], [2.416, 2.351, 2.331], [4.794, 3.294, 5.646], [6.949, 12.024, 2.744], [3.37, 9.057, 11.3], [1.224, 5.932, 1.345], [12.734, 7.604, 13.076], [11.968, 9.736, 9.237], [9.188, 11.769, 14.206], [6.496, 9.112, 12.285], [8.807, 11.67, 6.826], [6.733, 9.651, 4.411], [2.824, 3.275, 9.228], [2.329, 7.98, 13.596], [0.826, 5.806, 6.765], [13.063, 3.222, 2.252], [0.75, 6.768, 10.16], [12.764, 9.728, 0.055], [12.225, 4.535, 13.886], [4.048, 6.506, 6.691], [8.506, 8.044, 1.349], [12.0, 5.118, 10.399], [4.239, 10.556, 7.816], [5.071, 0.82, 4.354], [1.643, 14.628, 11.418], [6.226, 8.8, 8.819], [14.657, 4.036, 10.04]]}}, "structure_relaxed_by_dft": {"cubic_cell_side_angstrom": 15.022, "positions_angstrom": {"As": [[14.632, 12.602, 0.058], [0.343, 6.602, 13.12], [11.708, 4.679, 7.849], [8.477, 3.272, 5.812], [10.234, 8.859, 6.712], [7.894, 1.675, 2.794], [5.83, 5.919, 14.542], [14.159, 2.802, 4.64], [9.703, 14.068, 8.779], [3.831, 13.736, 5.636], [9.43, 12.5, 10.688], [4.293, 10.099, 4.712], [10.71, 6.662, 1.637], [10.642, 3.183, 11.005], [12.057, 8.451, 2.762], [14.871, 6.262, 3.615], [0.038, 0.083, 8.01], [5.479, 14.454, 8.809], [11.584, 10.955, 6.989], [6.879, 14.322, 12.492], [8.585, 2.905, 14.001], [1.836, 13.823, 9.134], [10.68, 0.456, 5.907], [2.818, 11.848, 12.373], [7.671, 0.492, 8.49], [4.115, 12.295, 3.538], [9.339, 13.942, 12.662], [6.226, 2.208, 14.377], [9.533, 9.388, 9.094], [0.541, 3.628, 0.84], [1.068, 4.408, 4.766], [1.157, 7.84, 5.046], [5.756, 12.805, 6.945], [3.561, 1.551, 11.25]], "Te": [[12.337, 7.303, 7.102], [6.007, 12.654, 10.668], [8.983, 14.504, 4.024], [0.256, 11.326, 12.799], [3.282, 14.71, 0.565], [12.082, 12.474, 10.685], [9.845, 2.592, 1.279], [0.932, 11.721, 6.378], [10.423, 6.215, 4.261], [4.053, 8.795, 2.433], [7.026, 7.49, 6.494], [14.258, 9.625, 5.665], [9.701, 9.321, 12.421], [5.0, 4.95, 12.21], [1.358, 9.559, 2.131], [4.018, 5.794, 4.042], [11.546, 1.83, 8.922], [0.506, 0.013, 14.925], [5.414, 3.935, 1.155], [12.932, 14.167, 5.496], [1.894, 1.743, 7.069], [0.496, 0.704, 3.877], [7.839, 5.194, 4.098], [9.983, 10.147, 2.783], [12.175, 12.434, 3.321], [11.117, 14.479, 1.732], [2.785, 3.476, 12.918], [12.5, 13.872, 14.217], [14.0, 1.114, 10.266], [6.808, 11.308, 14.442], [10.969, 2.946, 4.981], [7.641, 1.397, 10.93], [3.563, 12.011, 14.908], [9.078, 7.151, 10.416], [9.091, 4.636, 8.053], [6.809, 0.18, 0.916], [8.396, 5.52, 13.949], [1.429, 12.1, 3.317], [12.133, 2.189, 12.906], [0.515, 11.563, 9.299], [2.293, 2.328, 2.396], [4.766, 3.291, 5.637], [7.221, 12.176, 2.542], [3.551, 9.325, 11.864], [1.442, 6.075, 1.492], [13.027, 7.913, 13.583], [12.216, 9.969, 9.437], [9.599, 11.78, 14.273], [6.899, 9.225, 12.352], [9.154, 12.059, 7.099], [6.939, 10.103, 4.451], [2.644, 3.158, 9.346], [2.402, 8.023, 14.017], [0.772, 5.892, 6.904], [13.348, 3.482, 2.206], [0.575, 7.083, 10.573], [13.232, 9.672, 0.684], [12.426, 4.827, 13.864], [4.435, 6.475, 6.642], [8.593, 8.12, 1.222], [12.059, 5.43, 10.449], [4.406, 10.803, 8.024], [5.473, 0.668, 4.895], [1.534, 14.822, 11.625], [6.396, 8.99, 8.834], [14.751, 4.421, 10.229]]}}, "run_times": ["melt and quench on a learned NEP in LAMMPS, and an anneal on PET-MAD-S 1.6, 6 runs (100 atoms): 639 to 839 s each on 4 vCPUs (AMD EPYC, Intel Xeon).", "r²SCAN+rVV10 relaxation in VASP, 6 runs (100 atoms): 1,863 to 3,183 s each on 16 vCPUs (AMD EPYC, Intel Xeon).", "r²SCAN response to a field in VASP, with no result, 2 runs: 145 to 13,626 s each on 16 vCPUs (AMD EPYC).", "r²SCAN+rVV10 elastic constants in VASP, 6 runs (100 atoms): 948 to 1,463 s each on 16 vCPUs (AMD EPYC).", "HSE06 levels in VASP, 4 runs (100 atoms): 171 to 319 s each on 16 vCPUs (AMD EPYC, Intel Xeon).", "r²SCAN optical spectrum in VASP, 4 runs (100 atoms): 443 to 693 s each on 16 vCPUs (AMD EPYC, Intel Xeon).", "r²SCAN response to a field in VASP, 2 runs (100 atoms): 3,252 to 3,388 s each on 16 vCPUs (AMD EPYC).", "r²SCAN+rVV10 force constants in VASP (100 atoms): 640 s on 16 vCPUs (AMD EPYC)."]}